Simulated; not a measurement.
{"material": "Cr(110) on ZrO₂(210) (polar orthorhombic hafnia structure)", "family": "metal films on oxides and halides", "design": {"metal": "Cr(110)", "substrate": "o-ZrO2(210)"}, "interface": "Cr(110) on ZrO₂(210) (polar orthorhombic hafnia structure)", "metal_structure": "bcc", "model": "A clean film on a clean face, at 0 K. It is strained to a common cell with at least six of its atoms to a layer, and never to a smaller one or a multiple of that, even where the two lattices match, so it usually meets the face at many different sites. The work of adhesion is the work to part them, or twice the metal's surface energy if that is less. The contact angle follows from it by the Young–Dupré equation.", "method": "r²SCAN+rVV10 with PAW at 450 eV, in our DFT code. The learned potential PET-MAD searched for the face's reconstruction and the film's placing, and DFT relaxed the lowest that it found, with the ceramic's lower half held and the film's outer layers rigid. There is no dipole correction. Each material's crystal and surface energy, and an insulator's band edges, were calculated once beforehand, and aren't among this design's timed runs.", "check_against_measurements": {"summary": "The work of adhesion was compared with published wetting, mostly read at second hand (Harding 1970, Ogino 1973, Li 1992, Gladkikh 2015, and others). Nearly all is of liquid drops, whose works were divided by 0.78, the median ratio of the liquids' measured tensions to the calculated surface energies. On 46 pairs, changes were 0.73 J/m² off, against 0.84 for predicting none, but changes of substrate alone were no better than predicting none, and Fe, Co and Ni on silica came out about 1 J/m² too low. So the least change is supported only for a change of metal. A single contact angle, fitted to all pairs, does better, at 0.60. Pairs that reacted in the laboratory were left out, though some are allowed here, such as Ti on MgO. The angle was not scored, and the height and the barrier are unchecked. Three pairs that were found later, on Y₂O₃ and BaTiO₃, were missed by 0.4 to 0.6 J/m², and leave those figures nearly as they are. Only 16 of the listed crystals were compared, so the rest are unchecked, as are films of Sb, Bi and compounds.", "properties": {"work of adhesion": {"bar": "missed, with an error in a change of 0.73 J/m² where at most 0.45 was allowed, and 73% of signs right where 80% were needed", "least_change_taken_as_resolved": "0.8 J/m²"}}, "failed": {"a work of adhesion's change between two substrates": "an error in a change of 0.68 J/m², against a bar of 0.45 and 0.60 for predicting no change"}}, "known_limit": "The work to part is the strained film's, while the metal's surface energy is the unstrained one. The contact angle, the cap on the work of adhesion and any interface energy therefore mix the two, and may be biased where the strain changes the film's area by over 5%, as it does in this cell. The size of that bias wasn't calculated.", "warnings": ["This method makes chromium far too magnetic, with 2.4 to 2.8 μB inside test films and a lattice constant of 2.945 Å in our DFT code, and 2.7 μB and 2.950 Å for the crystal in VASP, against a measured 0.62 μB and 2.884 Å (as quoted by Harris-Lee et al. 2021, arXiv:2103.02532). Held nonmagnetic, in cells of other strains, its surface energy was a quarter higher, and its work to part about 0.1 J/m² higher on three oxides and 1.0 higher on one nitride. So its values needn't be real chromium's.", "The pair was screened for reactions by a potential with no spin, which can miss this metal's."], "work_of_adhesion_J_per_m2": 1.58, "work_to_part_J_per_m2": 1.58, "work_to_part_before_sides_relax_J_per_m2": 2.4, "work_to_part_by_PET_MAD_J_per_m2": 1.82, "given_back_as_sides_relax_J_per_m2": {"film": 0.18, "ceramic": 0.63}, "contact_angle_degrees": 120, "metal_surface_energy_J_per_m2": 3.13, "ceramic_surface_energy_mean_of_both_faces_J_per_m2": 1.75, "first_layer_above_highest_ceramic_atom_angstrom": 1.49, "first_layer_to_nearest_ceramic_atom": {"Cr–O": {"least_angstrom": 2.01, "mean_angstrom": 2.43, "film_atoms": 18, "film_atoms_near_the_least": 10, "near_means_within_angstrom": 0.35}, "Cr–Zr": {"least_angstrom": 2.66, "mean_angstrom": 3.16, "film_atoms": 18, "film_atoms_near_the_least": 4, "near_means_within_angstrom": 0.35}}, "in_the_top_angstrom_of_a_cell_of_the_bare_face": "4 O and 2 Zr", "area_angstrom2": 116.1, "film_principal_strains": [0.0514, -0.0001], "angle_as_laid_between_film_shortest_in_plane_bond_and_face_shortest_repeat_degrees": 29.3, "k_mesh": [3, 2, 1], "electron_barrier_with_HSE06_edges_eV": 1.64, "ceramic_HSE06_gap_on_its_mesh_eV": 5.52, "barrier_range_over_the_middle_atoms_eV": 0.55, "barrier_definition": "The bulk's HSE06 conduction edge, lined up on the electrostatic potential at the slab's middle atoms, less the slab's r²SCAN+rVV10 Fermi level. The range is the span of those atoms' line-ups. That span is between single sites of a thin, relaxed slab, and isn't the mean's error. In 173 test designs the innermost atoms alone moved the mean by at most about 0.25 eV.", "bulk_HSE06_and_r2SCAN_edges_seconds_on_16_CPUs": 137, "crystals": ["ZrO₂ is indexed in Pca21, with a = 5.271 Å, b = 5.061 Å, c = 5.084 Å, as DFT relaxed it. It started from the Materials Project's entry mp-556605, which PET-MAD relaxed first."], "structure_relaxed_by_PET_MAD": {"cell_angstrom": [[0.0, -10.169, 0.0], [11.413, -5.084, 0.0], [0.0, 0.0, 27.157]], "elements": ["O", "O", "Zr", "Zr", "Zr", "Zr", "O", "O", "O", "O", "O", "O", "O", "O", "O", "O", "O", "O", "Zr", "Zr", "Zr", "Zr", "O", "O", "O", "O", "Zr", "Zr", "Zr", "Zr", "O", "O", "O", "O", "O", "O", "O", "O", "O", "O", "O", "O", "Zr", "Zr", "Zr", "Zr", "O", "O", "O", "O", "Zr", "Zr", "Zr", "Zr", "O", "O", "O", "O", "O", "O", "O", "O", "O", "O", "O", "O", "Zr", "Zr", "Zr", "Zr", "O", "O", "O", "O", "Zr", "Zr", "Zr", "Zr", "O", "O", "O", "O", "O", "O", "O", "O", "O", "O", "O", "O", "Zr", "Zr", "Zr", "Zr", "O", "O", "Cr", "Cr", "Cr", "Cr", "Cr", "Cr", "Cr", "Cr", "Cr", "Cr", "Cr", "Cr", "Cr", "Cr", "Cr", "Cr", "Cr", "Cr", "Cr", "Cr", "Cr", "Cr", "Cr", "Cr", "Cr", "Cr", "Cr", "Cr", "Cr", "Cr", "Cr", "Cr", "Cr", "Cr", "Cr", "Cr", "Cr", "Cr", "Cr", "Cr", "Cr", "Cr", "Cr", "Cr", "Cr", "Cr", "Cr", "Cr", "Cr", "Cr", "Cr", "Cr", "Cr", "Cr", "Cr", "Cr", "Cr", "Cr", "Cr", "Cr", "Cr", "Cr", "Cr", "Cr", "Cr", "Cr", "Cr", "Cr", "Cr", "Cr", "Cr", "Cr"], "positions_angstrom": [[10.272, -9.264, 5.537], [10.272, -14.348, 5.537], [0.223, -8.08, 6.309], [0.223, -2.996, 6.309], [5.986, -10.02, 6.143], [5.986, -4.936, 6.143], [4.438, -8.983, 5.5], [4.438, -3.899, 5.5], [7.579, -8.811, 6.306], [7.579, -3.727, 6.306], [7.705, -6.22, 6.546], [7.705, -11.305, 6.546], [1.831, -9.231, 6.485], [1.831, -4.147, 6.485], [1.883, -6.706, 6.622], [1.883, -1.622, 6.622], [5.22, -6.67, 6.89], [5.22, -11.754, 6.89], [3.53, -7.872, 6.917], [3.53, -2.788, 6.917], [9.207, -10.059, 7.046], [9.207, -4.975, 7.046], [10.495, -6.694, 7.254], [10.495, -11.778, 7.254], [5.668, -9.215, 7.963], [5.668, -4.131, 7.963], [7.072, -7.538, 7.973], [7.072, -12.623, 7.973], [1.585, -10.334, 8.22], [1.585, -5.25, 8.22], [11.138, -9.17, 8.043], [11.138, -14.254, 8.043], [3.166, -8.957, 8.626], [3.166, -3.873, 8.626], [3.269, -6.398, 8.846], [3.269, -11.482, 8.846], [8.581, -8.883, 8.72], [8.581, -13.968, 8.72], [8.648, -6.36, 9.026], [8.648, -11.444, 9.026], [0.803, -6.888, 9.332], [0.803, -1.804, 9.332], [10.329, -7.62, 9.271], [10.329, -12.704, 9.271], [4.773, -10.162, 9.559], [4.773, -5.077, 9.559], [5.906, -6.916, 9.575], [5.906, -12.0, 9.575], [1.369, -9.453, 10.298], [1.369, -4.369, 10.298], [2.492, -7.672, 10.336], [2.492, -2.588, 10.336], [8.454, -10.118, 10.588], [8.454, -5.033, 10.588], [6.495, -9.415, 10.632], [6.495, -4.331, 10.632], [10.176, -9.015, 10.781], [10.176, -14.099, 10.781], [10.106, -6.419, 11.296], [10.106, -11.503, 11.296], [4.06, -8.933, 11.12], [4.06, -3.849, 11.12], [4.127, -6.405, 11.264], [4.127, -11.489, 11.264], [7.614, -6.561, 11.916], [7.614, -11.646, 11.916], [5.781, -7.664, 11.609], [5.781, -2.58, 11.609], [0.242, -10.149, 11.864], [0.242, -5.065, 11.864], [1.562, -6.756, 11.915], [1.562, -1.672, 11.915], [8.255, -9.122, 12.532], [8.255, -4.037, 12.532], [9.374, -7.469, 13.064], [9.374, -12.553, 13.064], [3.814, -10.281, 12.912], [3.814, -5.196, 12.912], [1.99, -9.333, 12.917], [1.99, -4.249, 12.916], [5.382, -9.094, 13.444], [5.382, -4.009, 13.444], [5.412, -6.563, 13.398], [5.412, -11.647, 13.398], [10.898, -8.762, 13.374], [10.898, -13.847, 13.374], [11.207, -6.206, 13.721], [11.207, -11.29, 13.722], [2.873, -6.375, 14.376], [2.873, -1.291, 14.377], [1.27, -7.672, 13.815], [1.27, -2.587, 13.815], [7.023, -10.353, 13.585], [7.023, -5.269, 13.585], [7.716, -7.169, 14.531], [7.715, -12.254, 14.531], [15.234, -17.473, 15.801], [11.015, -16.05, 15.6], [7.77, -13.871, 15.797], [16.45, -14.412, 15.72], [12.58, -13.213, 16.41], [8.889, -11.344, 15.82], [13.912, -20.275, 15.835], [10.272, -18.839, 15.762], [17.619, -22.066, 15.784], [16.45, -19.496, 15.72], [12.58, -18.297, 16.41], [8.889, -16.428, 15.82], [17.619, -16.982, 15.785], [13.912, -15.19, 15.835], [10.272, -13.754, 15.762], [15.234, -12.389, 15.801], [11.016, -10.966, 15.6], [7.769, -8.787, 15.797], [17.115, -18.379, 17.615], [13.414, -16.452, 17.7], [9.458, -15.01, 17.686], [18.312, -15.578, 17.62], [14.607, -13.787, 17.656], [10.694, -12.236, 17.672], [15.856, -21.129, 17.646], [11.893, -19.771, 17.722], [8.212, -17.856, 17.67], [14.607, -18.871, 17.656], [10.694, -17.32, 17.673], [18.312, -20.662, 17.62], [15.856, -16.045, 17.646], [11.894, -14.687, 17.722], [8.212, -12.772, 17.67], [13.414, -11.368, 17.7], [9.458, -9.925, 17.686], [17.115, -13.294, 17.615], [15.18, -17.55, 19.574], [11.376, -15.855, 19.574], [7.571, -14.161, 19.574], [16.448, -14.726, 19.574], [12.644, -13.031, 19.574], [8.84, -11.336, 19.574], [13.912, -20.375, 19.574], [10.108, -18.68, 19.574], [17.716, -22.07, 19.574], [16.448, -19.81, 19.574], [12.644, -18.115, 19.574], [8.84, -16.42, 19.574], [17.716, -16.985, 19.574], [13.912, -15.291, 19.574], [10.108, -13.596, 19.574], [15.18, -12.466, 19.574], [11.376, -10.771, 19.574], [7.571, -9.076, 19.574], [17.082, -18.398, 21.656], [13.278, -16.703, 21.656], [9.474, -15.008, 21.656], [18.35, -15.573, 21.656], [14.546, -13.878, 21.656], [10.742, -12.183, 21.656], [15.814, -21.222, 21.656], [12.01, -19.528, 21.656], [8.206, -17.833, 21.656], [14.546, -18.963, 21.657], [10.742, -17.268, 21.657], [18.35, -20.657, 21.657], [15.814, -16.138, 21.657], [12.01, -14.443, 21.657], [8.205, -12.748, 21.657], [13.278, -11.619, 21.657], [9.474, -9.924, 21.657], [17.082, -13.313, 21.657]]}, "structure_relaxed_by_DFT": {"cell_angstrom": [[0.0, -10.169, 0.0], [11.413, -5.084, 0.0], [0.0, 0.0, 27.157]], "elements": ["O", "O", "Zr", "Zr", "Zr", "Zr", "O", "O", "O", "O", "O", "O", "O", "O", "O", "O", "O", "O", "Zr", "Zr", "Zr", "Zr", "O", "O", "O", "O", "Zr", "Zr", "Zr", "Zr", "O", "O", "O", "O", "O", "O", "O", "O", "O", "O", "O", "O", "Zr", "Zr", "Zr", "Zr", "O", "O", "O", "O", "Zr", "Zr", "Zr", "Zr", "O", "O", "O", "O", "O", "O", "O", "O", "O", "O", "O", "O", "Zr", "Zr", "Zr", "Zr", "O", "O", "O", "O", "Zr", "Zr", "Zr", "Zr", "O", "O", "O", "O", "O", "O", "O", "O", "O", "O", "O", "O", "Zr", "Zr", "Zr", "Zr", "O", "O", "Cr", "Cr", "Cr", "Cr", "Cr", "Cr", "Cr", "Cr", "Cr", "Cr", "Cr", "Cr", "Cr", "Cr", "Cr", "Cr", "Cr", "Cr", "Cr", "Cr", "Cr", "Cr", "Cr", "Cr", "Cr", "Cr", "Cr", "Cr", "Cr", "Cr", "Cr", "Cr", "Cr", "Cr", "Cr", "Cr", "Cr", "Cr", "Cr", "Cr", "Cr", "Cr", "Cr", "Cr", "Cr", "Cr", "Cr", "Cr", "Cr", "Cr", "Cr", "Cr", "Cr", "Cr", "Cr", "Cr", "Cr", "Cr", "Cr", "Cr", "Cr", "Cr", "Cr", "Cr", "Cr", "Cr", "Cr", "Cr", "Cr", "Cr", "Cr", "Cr"], "positions_angstrom": [[10.272, -9.264, 5.537], [10.272, -14.348, 5.537], [0.223, -8.08, 6.309], [0.223, -2.996, 6.309], [5.986, -10.02, 6.143], [5.986, -4.936, 6.143], [4.438, -8.983, 5.5], [4.438, -3.899, 5.5], [7.579, -8.811, 6.306], [7.579, -3.727, 6.306], [7.705, -6.22, 6.546], [7.705, -11.305, 6.546], [1.831, -9.231, 6.485], [1.831, -4.147, 6.485], [1.883, -6.706, 6.622], [1.883, -1.622, 6.622], [5.22, -6.67, 6.89], [5.22, -11.754, 6.89], [3.53, -7.872, 6.917], [3.53, -2.788, 6.917], [9.207, -10.059, 7.046], [9.207, -4.975, 7.046], [10.495, -6.694, 7.254], [10.495, -11.778, 7.254], [5.668, -9.215, 7.963], [5.668, -4.131, 7.963], [7.072, -7.538, 7.973], [7.072, -12.623, 7.973], [1.585, -10.334, 8.22], [1.585, -5.25, 8.22], [11.138, -9.17, 8.043], [11.138, -14.254, 8.043], [3.166, -8.957, 8.626], [3.166, -3.873, 8.626], [3.269, -6.398, 8.846], [3.269, -11.482, 8.846], [8.581, -8.883, 8.72], [8.581, -13.968, 8.72], [8.648, -6.36, 9.026], [8.648, -11.444, 9.026], [0.803, -6.888, 9.332], [0.803, -1.804, 9.332], [10.329, -7.62, 9.271], [10.329, -12.704, 9.271], [4.773, -10.162, 9.559], [4.773, -5.077, 9.559], [5.906, -6.916, 9.575], [5.906, -12.0, 9.575], [1.34, -9.427, 10.268], [1.34, -4.343, 10.268], [2.481, -7.669, 10.359], [2.48, -2.585, 10.359], [8.458, -10.156, 10.632], [8.458, -5.071, 10.632], [6.536, -9.437, 10.641], [6.536, -4.353, 10.641], [10.14, -9.024, 10.743], [10.14, -14.109, 10.743], [10.133, -6.418, 11.327], [10.133, -11.503, 11.327], [4.058, -8.916, 11.041], [4.058, -3.832, 11.041], [4.111, -6.387, 11.218], [4.111, -11.471, 11.217], [7.647, -6.624, 11.967], [7.647, -11.709, 11.967], [5.764, -7.666, 11.609], [5.764, -2.581, 11.609], [0.24, -10.098, 11.89], [0.24, -5.014, 11.89], [1.679, -6.6, 11.977], [1.679, -1.515, 11.977], [8.359, -9.224, 12.697], [8.359, -4.14, 12.697], [9.382, -7.461, 13.099], [9.382, -12.545, 13.099], [3.764, -10.298, 12.854], [3.764, -5.213, 12.854], [2.068, -9.164, 12.856], [2.068, -4.08, 12.856], [5.386, -9.075, 13.226], [5.386, -3.99, 13.226], [5.401, -6.534, 13.301], [5.401, -11.618, 13.301], [11.025, -8.612, 13.146], [11.025, -13.696, 13.146], [11.16, -6.108, 13.819], [11.16, -11.192, 13.819], [2.941, -6.257, 14.458], [2.941, -1.172, 14.458], [1.289, -7.552, 13.822], [1.289, -2.468, 13.821], [6.92, -10.356, 13.636], [6.92, -5.271, 13.636], [7.889, -6.945, 14.648], [7.889, -12.03, 14.648], [15.318, -17.364, 16.001], [11.426, -15.905, 15.878], [7.801, -13.936, 16.128], [16.634, -14.555, 16.164], [12.788, -12.961, 16.458], [8.997, -11.29, 16.155], [13.945, -20.267, 16.079], [10.363, -18.613, 16.186], [17.881, -21.858, 16.181], [16.634, -19.64, 16.165], [12.788, -18.045, 16.458], [8.997, -16.374, 16.155], [17.881, -16.774, 16.181], [13.945, -15.183, 16.079], [10.363, -13.529, 16.186], [15.318, -12.279, 16.001], [11.426, -10.821, 15.878], [7.801, -8.851, 16.128], [17.231, -18.238, 18.212], [13.446, -16.547, 18.264], [9.654, -14.894, 18.225], [18.526, -15.418, 18.236], [14.734, -13.753, 18.252], [10.883, -12.051, 18.271], [15.97, -21.083, 18.203], [12.164, -19.459, 18.282], [8.383, -17.697, 18.262], [14.734, -18.837, 18.252], [10.883, -17.135, 18.271], [18.526, -20.502, 18.236], [15.97, -15.999, 18.203], [12.164, -14.375, 18.282], [8.383, -12.612, 18.262], [13.446, -11.463, 18.264], [9.654, -9.809, 18.225], [17.231, -13.154, 18.212], [15.346, -17.418, 20.33], [11.542, -15.724, 20.33], [7.737, -14.029, 20.33], [16.614, -14.594, 20.33], [12.81, -12.899, 20.33], [9.005, -11.204, 20.33], [14.078, -20.243, 20.33], [10.274, -18.548, 20.33], [17.882, -21.938, 20.33], [16.614, -19.678, 20.33], [12.81, -17.983, 20.33], [9.005, -16.288, 20.33], [17.882, -16.853, 20.33], [14.078, -15.159, 20.33], [10.274, -13.464, 20.33], [15.346, -12.334, 20.33], [11.542, -10.639, 20.33], [7.737, -8.944, 20.33], [17.248, -18.266, 22.413], [13.444, -16.571, 22.413], [9.64, -14.876, 22.413], [18.516, -15.441, 22.413], [14.712, -13.746, 22.413], [10.908, -12.052, 22.413], [15.98, -21.09, 22.413], [12.176, -19.396, 22.413], [8.371, -17.701, 22.413], [14.712, -18.831, 22.413], [10.908, -17.136, 22.413], [18.516, -20.526, 22.413], [15.98, -16.006, 22.413], [12.176, -14.311, 22.413], [8.371, -12.616, 22.413], [13.444, -11.487, 22.413], [9.639, -9.792, 22.413], [17.248, -13.181, 22.413]]}, "notes_on_the_results": {"warnings": ["The ceramic's top, from which the height is taken, is at its highest O, and 0.25 Å above the bare face's. Of the atoms in its outer 1 Å, 4 of 8 O have risen by 0.22 to 0.29 Å and 2 of 8 O have sunk by 0.11 Å. The rest have kept their heights within 0.1 Å."]}, "run_times": ["search of a film's placings with PET-MAD (168 atoms): 158 s on 16 vCPUs (AMD EPYC).", "r²SCAN+rVV10 relaxation of a slab in our DFT code (168 atoms): 1,315 s on 60 vCPUs (AMD EPYC).", "r²SCAN+rVV10 relaxation of a slab in our DFT code, 5 runs (72 to 96 atoms): 77 to 761 s each on 16 vCPUs (AMD EPYC, Intel Xeon).", "r²SCAN+rVV10 levels of a slab in our DFT code (168 atoms): 125 s on 60 vCPUs (AMD EPYC)."]}